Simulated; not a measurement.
{"formula": "RbScCr2O8", "space_group": "P-3m1", "property": "Bader charges", "method": {"name": "r²SCAN, with Bader's analysis of the density", "program": "our DFT code", "known_error": "In our tests on over 100 crystals, our DFT code's and VASP's mean charges of an element differed by 0.01 e in the median, and by about 0.3 e at most, in perchlorates, where our DFT code's match a calculation with all the electrons."}, "notes": ["Sites are numbered by element in the order of the structure's list, and are given only where an element's atoms differ by 0.05 e or more.", "A Bader charge is not an oxidation state: in a salt it's usually smaller, and in an alloy it also counts how the atoms share the space.", "Our own script averages the atoms' charges, and gives any maximum of the density on a bond between two like atoms of a non-metal or metalloid to those atoms.", "The remaining notes are on the crystal's structure and ground state.", "In a chromate or an alkali metal's vanadate, the gap in r²SCAN can be too wide, as four were by 15 to 23% in our tests."], "values": {"mean_charges_e": {"Rb": 0.91, "Sc": 2.19, "Cr": 2.22, "O": -0.94}, "charges_of_unlike_sites_e": {"O1": -0.79, "O2": -0.99}, "mean_basin_volumes_Å3": {"Rb": 25.9, "Sc": 8.4, "Cr": 7.4, "O": 18.0}}, "structure": {"cell": {"a": 5.569, "c": 7.638}, "sites": [["Rb", "1a", 0, 0, 0], ["Sc", "1b", 0, 0, 0.5], ["Cr", "2d", "1/3", "2/3", 0.2643], ["O", "2d", "1/3", "2/3", 0.0555], ["O", "6i", 0.1713, 0.8287, 0.3342]], "relaxed_in": "r²SCAN", "starting_structure": "a calculated one from the Materials Cloud three-dimensional crystals database, as copied in the data set Massive Atomic Diversity"}, "ground_state": {"method": "r²SCAN", "program": "our DFT code", "energy_above_hull_meV_per_atom": 0, "magnetic_order": "none"}, "notes_on_the_results": {"notes": ["The basins leave out 6% of the cell, where the density is under 0.001 electrons per bohr³."]}, "run_times": {"this_property": ["Our DFT code, r²SCAN single point with Bader charges (12 atoms, 240 k-points): 15 s on 4 vCPUs (AMD EPYC)."]}}